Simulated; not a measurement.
{"formula": "CsNa(BF4)2", "space_group": "R-3", "property": "relaxed structure and formation energy", "method": {"name": "r²SCAN", "program": "dft", "known_error": "On oxides and halides in our tests, it missed measured formation enthalpies by 0.07 eV per atom and volumes by 1% on average. Its competing phases and elements may have used any of our builds. Put on one zero, their energies agreed within 0.13 meV per atom in nine of ten, but about one magnetic run in fifty ended in another state."}, "notes": ["A learned potential took the relaxation's first steps, and DFT finished it. No distortion of lower symmetry was looked for, except any that an order of spins or orbitals brings, so the crystal may be unstable against one.", "The hull is built from a list of measured and predicted phases of these elements, in the same method. Most of those were relaxed by a learned potential and then loosely by DFT, which in a few left the potential's cell as it was.", "A label such as F1 counts that element's sites, in the structure's order.", "The formation energy is relative to bcc Cs, bcc Na, α-rhombohedral B and F₂ molecules.", "Our list of phases has no other structure of this formula, so none was compared.", "The gap of a halide in r²SCAN is typically 25 to 35% too narrow, by our tests."], "structure": {"cell": {"a": 5.218, "c": 23.284}, "sites": [["Cs", "3a", 0, 0, 0], ["Na", "3b", 0, 0, 0.5], ["B", "6c", 0, 0, 0.2425], ["F", "6c", 0, 0, 0.3031], ["F", "18f", 0.0317, 0.2686, 0.2234]], "relaxed_in": "r²SCAN", "before_relaxation": {"source": "a calculated one, made by putting other elements into a structure from the Materials Project or the Crystallography Open Database and relaxing it with the learned potential PET-OMat", "space_group": "R-3", "cell": {"a": 5.233, "c": 25.189}, "sites": [["Cs", "3a", 0, 0, 0], ["Na", "3b", 0, 0, 0.5], ["B", "6c", 0, 0, 0.2408], ["F", "6c", 0, 0, 0.2977], ["F", "18f", 0.0302, 0.2701, 0.223]]}}, "values": {"formation_energy_eV_per_atom": -3.214, "energy_above_hull_meV_per_atom": 5, "cohesive_energy_eV_per_atom": 4.98, "band_gap_eV": 8.86, "gap_is_direct": true, "least_direct_gap_eV": 8.86, "density_g_per_cm3": 2.99, "volume_Å3_per_atom": 15.25, "magnetic_order": "none", "dimensions_of_bonding": 3, "is_polar": false, "nearest_neighbours_Å": {"B–F": 1.4, "Na–F": 2.29, "Cs–F": 3.09}, "neighbours": {"Cs": "12 F (6 at 3.09 and 6 at 3.31 Å)", "Na": "6 F at 2.29 Å [NaF₆ octahedron]", "B": "4 F (3 at 1.40 and 1 at 1.41 Å)", "F1": "1 B at 1.41 Å and 3 Cs at 3.09 Å", "F2": "1 B at 1.40 Å, 1 Na at 2.29 Å and 1 Cs at 3.31 Å"}, "shortest_distances_of_other_pairs_Å": {"Cs–B": 3.68}, "lowest_mixture_of_other_formulas": [{"formula": "CsBF4", "space_group": "Pnma", "share_of_atoms": 0.5, "formation_energy_eV_per_atom": -3.261, "structure_is_from": "the Materials Project"}, {"formula": "NaBF4", "space_group": "Cmcm", "share_of_atoms": 0.5, "formation_energy_eV_per_atom": -3.178, "structure_is_from": "the Materials Project"}], "energy_above_that_mixture_meV_per_atom": 5}, "notes_on_the_results": {"notes": ["Through its 6 F, Na shares corners with 6 B. Through its 4 F, B shares corners with 3 Na. That count leaves out Cs.", "No moments survive from a start with parallel spins.", "The band gap is direct, at Γ. The valence bands are as high at the zone-boundary point k = (0, 0, 1.5), to within 0.01 eV. Here k is in the reciprocal axes of the conventional cell."]}, "run_times": {"relaxation_and_ground_state": ["The learned potential PET-MAD, first guess at the structure, which DFT may not use (12 atoms): 10 s on 4 vCPUs (AMD EPYC).", "r²SCAN single point, 2 runs (12 atoms): 7 s (49 k-points, spin-polarised) and 11 s (196 k-points) on 4 vCPUs (Intel Xeon).", "r²SCAN relaxation (12 atoms, 49 k-points, 7 steps): 10 s on 4 vCPUs (Intel Xeon).", "r²SCAN single point with band energies, 2 runs (12 atoms, 49 k-points): 6 s (bands at 13 k-points) and 12 s (bands at 68 k-points) on 4 vCPUs (Intel Xeon).", "Together these used 3.7 vCPU-minutes."]}}